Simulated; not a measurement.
{"formula": "RaGdCuO2(BO3)", "space_group": "P4bm", "property": "a calculation that gave no result", "of": {"calculation": "magnetocrystalline anisotropy", "settings": {"functional": "r2SCAN", "self-consistent": true}}, "method": {"name": "magnetocrystalline anisotropy, for the crystal as relaxed in r²SCAN+U (U = 3 eV on Cu)", "program": "dft"}, "notes": ["The remaining notes are on the crystal's structure and ground state.", "Nearly all the compounds of Ra from which the hull is built are copies of like elements' compounds, so a missing competing phase is likelier than usual.", "In our tests on ten oxides and oxychlorides of divalent Cu, the gap in r²SCAN with a U missed measured ones by 0.4 eV on average, and was from 1.0 too narrow to 0.4 too wide.", "r²SCAN+U can choose the wrong magnetic order, or give one to a crystal that really has none."], "caution": "The crystal's structure or ground state is in some doubt; see the notes after the results.", "structure": {"cell": {"a": 5.514, "c": 7.594}, "sites": [["Ra", "2a", 0, 0, 0], ["Gd", "2a", 0, 0, 0.4944], ["Cu", "2b", 0.5, 0, 0.2861], ["B", "2b", 0.5, 0, 0.7473], ["O", "2b", 0.5, 0, 0.9296], ["O", "4c", 0.1554, 0.6554, 0.6596], ["O", "4c", 0.2531, 0.7531, 0.2993]], "relaxed_in": "r²SCAN+U (U = 3 eV on Cu)", "starting_structure": "a guess, made by putting other elements into another crystal's structure, with its cell estimated from like compounds, by learned potentials and a fit to DFT's volumes"}, "ground_state": {"method": "r²SCAN+U", "program": "dft", "energy_above_hull_meV_per_atom": 0, "magnetic_order": "antiferromagnetic", "kind_of_order_is_decided_in_this_method": false}, "notes_on_the_results": {"notes": ["The anisotropy is not settled, since the spins' response to spin–orbit coupling comes out unstable. An unstable response may be the method's fault, or the calculated collinear order may be no minimum.", "The remaining notes are on the crystal's structure and ground state.", "The magnetic order is undecided, since the lowest states are too close to rank with confidence."]}, "run_times": {"this_calculation": ["r²SCAN single point with force-theorem magnetic anisotropy, stopped by an error, 3 runs (18 atoms, 48 k-points, spin-polarised): 89 to 94 s each on 16 vCPUs (Intel Xeon), summing to 4.5 min."]}}